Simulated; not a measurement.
{"formula": "Zr(SO4)2", "space_group": "Pnma", "property": "Seebeck coefficient against doping and temperature", "of": {"carriers": "electrons"}, "method": {"name": "Boltzmann equation at a constant relaxation time, on HSE06's bands with spin–orbit coupling, as our own script fitted them to its levels and r²SCAN's", "program": "The DFT code and BoltzTraP2 26.3.1", "known_error": "In our only tests with gaps over 1 eV in r²SCAN, on three oxides and TiCoSb, whose gaps reach 2.2 eV, it fell short of all 14 measured coefficients, typically by a third. Our checks add no k-points between the lines that a note describes, so a value can occasionally be off by several times what they show, above all where many bands cross near an edge, as in a supercell."}, "notes": ["Each mass is that of one parabolic band with as many electrons and the same conductivity or Seebeck coefficient.", "While one sign of carrier conducts, the coefficient depends on how the relaxation time changes with energy, and not on its length. The second set of values has scattering in proportion to the density of states, which in doped crystals missed measurements by more, nearly always falling short, and sometimes had the wrong sign.", "The highest power factor is sought among the dopings of 10¹⁷ to 10²¹ per cm³ that give the coefficient the carriers' own sign, and leave the Fermi level within 0.5 eV of the gap.", "Doping only moves the Fermi level in the static crystal's bands, which is crude at 10²¹ per cm³. Phonon drag and polarons are left out, and whether the crystal can be so doped or so heated isn't calculated.", "The remaining notes are on the crystal's structure and ground state.", "The gap in r²SCAN is typically 20 to 30% too narrow, by our tests."], "caution": "Some of these results are doubtful; see the notes after them.", "structure": {"cell": {"a": 8.628, "b": 5.472, "c": 10.974}, "sites": [["Zr", "4c", 0.2448, 0.25, 0.1038], ["S", "4c", 0.1469, 0.25, 0.4075], ["S", "4c", 0.4989, 0.25, 0.6553], ["O", "4c", 0.0693, 0.25, 0.9675], ["O", "4c", 0.1081, 0.25, 0.747], ["O", "4c", 0.2613, 0.25, 0.3081], ["O", "4c", 0.4879, 0.25, 0.1428], ["O", "8d", 0.1052, 0.5334, 0.1622], ["O", "8d", 0.1672, 0.0297, 0.4825]], "relaxed_in": "r²SCAN", "starting_structure": "a calculated one from the Materials Project"}, "values": {"net_doping_per_cm3": [1e+18, 1e+19, 1e+20, 1e+21], "seebeck_coefficient_microvolt_per_K": {"300 K": [-671, -472, -275, -88], "600 K": [-732, -533, -335, -140], "900 K": [-768, -569, -371, -174]}, "seebeck_coefficient_with_scattering_by_density_of_states_microvolt_per_K": {"300 K": [-649, -451, -256, -79], "600 K": [-709, -511, -313, -113], "900 K": [-740, -542, -343, -143]}, "seebeck_coefficient_by_axis_microvolt_per_K": {"a": {"300 K": [-643, -445, -252, null], "600 K": [-816, -618, -424, -256], "900 K": [-882, -684, -486, -292]}, "b": {"300 K": [-677, -478, -281, -92], "600 K": [-733, -534, -336, -138], "900 K": [-764, -566, -367, -169]}, "c": {"300 K": [-638, -439, -239, -41], "600 K": [-701, -502, -305, -121], "900 K": [-750, -551, -354, -165]}}, "conductivity_over_relaxation_time_1e18_per_ohm_m_s": {"300 K": [0.016, 0.16, 1.6, 14], "600 K": [0.013, 0.13, 1.3, 12], "900 K": [0.01, 0.1, 1.0, 9.2]}, "conductivity_over_relaxation_time_by_axis_1e18_per_ohm_m_s": {"a": {"300 K": [0.00096, 0.0096, 0.09, null], "600 K": [0.00097, 0.0097, 0.097, 1.1], "900 K": [0.0012, 0.012, 0.13, 1.4]}, "b": {"300 K": [0.041, 0.41, 4.1, 38], "600 K": [0.035, 0.35, 3.5, 31], "900 K": [0.027, 0.27, 2.7, 24]}, "c": {"300 K": [0.0063, 0.063, 0.61, 3.5], "600 K": [0.0039, 0.039, 0.38, 2.8], "900 K": [0.0028, 0.028, 0.27, 2.2]}}, "fermi_level_above_the_conduction_band_bottom_eV": {"300 K": [-0.14, -0.08, -0.02, 0.07], "600 K": [-0.34, -0.22, -0.1, 0.05], "900 K": [-0.55, -0.37, -0.19, 0.01]}, "conductivity_mass_in_electron_masses": {"300 K": [1.8, 1.8, 1.8, 2.0], "600 K": [2.1, 2.1, 2.1, 2.4], "900 K": [2.7, 2.7, 2.7, 3.1]}, "seebeck_mass_in_electron_masses": {"300 K": [4.0, 3.9, 3.9, 3.1], "600 K": [3.2, 3.2, 3.1, 2.8], "900 K": [2.8, 2.8, 2.8, 2.6]}, "highest_power_factor_over_relaxation_time_1e10_W_per_m_K2_s": {"300 K": 16, "600 K": 25, "900 K": 28}, "doping_at_that_power_factor_per_cm3": {"300 K": 3e+20, "600 K": 6e+20, "900 K": 9e+20}, "seebeck_coefficient_at_that_power_factor_microvolt_per_K": {"300 K": -172, "600 K": -181, "900 K": -187}, "gap_of_these_bands_eV": 5.49}, "ground_state": {"method": "r²SCAN", "program": "dft", "energy_above_hull_meV_per_atom": 0, "magnetic_order": "none"}, "notes_on_the_results": {"notes": ["The bands are r²SCAN's, corrected by a fit to HSE06's own levels at 36 k-points. Near the edges the fit misses a point that is left out of it by about 1 meV, on average.", "The bands have a gap of 5.49 eV, against a gap of 4.28 eV in r²SCAN with spin–orbit coupling.", "Within 0.3 eV of their bottom, the conduction bands have minima at the zone-boundary point k = (0.5, 0, 0) (one valley, shared by 2 bands), at Γ (one valley, 0.10 eV higher), at the zone-boundary point k = (0.5, 0, 0.5) (one valley, 0.17 eV higher), at a point near k = (0, 0.35, 0) (2 valleys, 0.20 eV higher) and further off at other points. Here k is in the reciprocal axes of the conventional cell. Valleys with a barrier of under 15 meV between them count as one. Where two bands cross, the interpolation can make the crossing look like a valley.", "The sums count the calculated bands' states within 1.2 eV of the band edges, with BoltzTraP2's limit on the Fermi function's argument (fd._FD_XMAX) set to 60. For the second set, our script finds the mean squared velocity at each energy in bins of 0.005 meV, on up to eight randomly shifted k-meshes.", "BoltzTraP2 interpolated the bands from 253 k-points that symmetry leaves distinct, and misses further points near the edges by about 2 meV. The crystal's lattice planes lie up to 11.0 Å apart, so each k-point near a band edge was put on a line of 12 across the zone, at right angles to those planes. As a check, the sums were repeated with lines of half as many, and with a Fourier series that is smoother from one line to the next, each time with other random shifts. That changes the given tables of Seebeck coefficients and conductivities by 5% or less, with a coefficient's size taken as at least 86 μV/K and at most 500. The values along an axis are null wherever it conducts under 2% as well as the best, since the fit's errors of a few meV can exceed the bands' own dispersion along it.", "The values without an axis are for grains of all orientations side by side. It can conduct under 5% as well along a as it does at best, so the coefficient there is of little use."]}, "run_times": {"this_property": ["r²SCAN+SOC single point with band energies, 7 runs (44 atoms, 24 k-points): from 32 s (bands at 6 k-points) to 61 s (bands at 33 k-points) on 16 vCPUs (AMD EPYC), summing to 5.3 min.", "Gaussian-process model of a hybrid's correction to the bands, 3 runs: 1 to 2 s each on 4 vCPUs (Intel Xeon), summing to 4 s.", "HSE06+SOC single point with band energies, 5 runs (44 atoms, 12 k-points, bands at 6 k-points, light settings): 6.7 to 8.1 min each on 8 vCPUs (AMD EPYC), summing to 38 min.", "r²SCAN+SOC single point with band energies, 3 runs (44 atoms, 24 k-points): from 3.3 min to 5.3 min (both of those: bands at 53 k-points) on 16 vCPUs (Intel Xeon), summing to 14 min.", "BoltzTraP2, band interpolation and Boltzmann transport, 3 runs (44 atoms, 28 bands): from 34 s (253 irreducible k-points) to 37 s (166 irreducible k-points) on 4 vCPUs (AMD EPYC), summing to 1.8 min.", "BoltzTraP2, band interpolation and search for valleys (44 atoms, 28 bands, 101 irreducible k-points): 5 s on 4 vCPUs (AMD EPYC).", "Together these used 10 vCPU-hours."]}}